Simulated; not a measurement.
{"material": "amorphous SiO₂/largely crystalline HfO₂ with an oxide layer of 75% Ga and 25% Y", "family": "dipole layers between amorphous silica and largely crystalline hafnia", "design": {"dopant": "Ga", "codopant": "Y", "share": 25}, "added_cations_1e14_per_cm2": {"Ga": 5.44, "Y": 1.81}, "method": "Learned potentials made this structure. NEP89 quenched the two films, and PET-MAD relaxed them, and then, with every mass set to 25 u, melted the middle of the stack at 5000 K, held it at 3200 K for 4.5 ps, cooled it to 1400 K in 9 ps and then to 100 K, and relaxed it. r²SCAN at 500 eV (PAW, Γ point, dipole correction) then relaxed it for up to 12 steps, towards 0.12 eV/Å. Atoms tagged 0 stayed where the potentials put them, and those tagged 2 moved as one body. The undoped stacks' and crystalline oxides' values were calculated beforehand in the DFT code, with the same PAW files. A threshold shift is the vacuum step of a blank, which is the same stack with a layer of HfO₂, less this stack's.", "check_against_measurements": "This method missed its check: for six elements, differences between mean shifts were 0.32 V off, where 0.25 was allowed and predicting no change gives 0.44. That supports a large change's direction, and not its size. The other quantities are unchecked. No measured shift was compared for Ga. Measured with Y alone, in other stacks: −0.14 V for 0.1 nm of its oxide, and −0.22 V for 0.7 nm (Zheng et al., IEEE Transactions on Electron Devices, 2022).", "limits": "There is no silicon channel, gate metal or fixed charge, and the layer was put at the interface by hand. The potentials have no explicit long-range electrostatics. PET-MAD's energies favour large dipoles more than r²SCAN's do, so it probably exaggerates differences between layers. The slab's free faces can set its gap. The melt's height is fixed by an assumed volume for each oxide, which the added thickness mostly repeats.", "note": "This is one small glass. Its step scatters from glass to glass by 0.6 to 1.2 V, depending on the layer, so only the mean of many is a prediction. A state's shares are as the DFT code divides it among the atoms, and another division would give other shares.", "zero_of_the_shifts": "The blank only adds HfO₂ to HfO₂, which should shift nothing, yet its vacuum step lies 0.26 ± 0.05 V from that of the stack with no layer, for an unknown cause. So the zero of these shifts is unsure by about that much, and those from the blank were mostly more negative than the measured ones. This layer's mean shift is negative from the blank and positive from the stack with no layer, so the calculation doesn't show which way it moves a threshold.", "threshold_shift_of_all_cells_V": {"mean": -0.03, "standard_error": 0.063, "cells": 128, "mean_from_the_stack_with_no_layer": 0.234}, "r2SCAN": {"vacuum_step_hafnia_less_silica_eV": -2.286, "slab_gap_eV": 3.762, "highest_filled_state_shares": {"Si": 0.03, "O": 0.95, "Hf": 0.0, "Ga": 0.0, "Y": 0.01}, "lowest_empty_state_shares": {"Si": 0.0, "O": 0.45, "Hf": 0.54, "Ga": 0.01, "Y": 0.0}, "threshold_shift_V": 0.491, "largest_force_left_eV_per_angstrom": 0.056, "dopants": {"Ga": {"effective_coordination_number": 4.03, "oxygen_bond_angstrom": 1.86, "share_of_its_oxygens_on_Si": 0.26, "share_of_its_oxygens_on_Hf": 0.74}, "Y": {"effective_coordination_number": 4.0, "oxygen_bond_angstrom": 2.186, "share_of_its_oxygens_on_Si": 0.38, "share_of_its_oxygens_on_Hf": 0.62}}, "Si_O_Si_bridges": 42, "oxygens_on_one_Si": 12, "O_O_bonds": 0}, "structure_from_the_learned_potentials": {"cell_angstrom": [10.5, 10.5, 29.0], "elements": "Si O O Si O O Si O O O O O O O O O O O Si Si O Si O O O O Si Si O O Si O O Si Si O Si O Si Si O O O O Si Si O O O O O O O Si Si O O O Si Si Si O O Si O O O Si O O O Si O O O O Hf O O O O Hf O O O O Hf O O O O O O Hf O Hf O O Hf O O O O Hf Hf Hf Hf Hf O Hf Hf Hf Hf O Hf Hf Hf O Hf O O O O Hf O Hf O O O O O O O O O O Hf O O Hf O Hf O O Ga O Y O Ga Ga O O O O O O O Ga O O Y Ga Ga O", "tags": "00100110100011011001000010011011101100100111100001101101110010010111010111121121111211222212122221221222112121112122112211122111221212221122211211111111111111111111", "positions_angstrom": [[9.808, 4.388, 6.142], [6.827, 3.411, 7.936], [10.472, 3.82, 12.464], [0.954, 9.727, 6.589], [6.502, 7.398, 5.593], [4.955, 6.879, 9.998], [2.99, 4.489, 9.312], [2.878, 5.903, 8.498], [8.577, 7.434, 9.945], [0.759, 0.532, 5.604], [5.803, 4.938, 6.145], [9.678, 7.114, 7.597], [2.771, 8.896, 15.404], [3.939, 0.172, 11.788], [9.866, 4.404, 7.757], [3.064, 8.378, 9.322], [9.706, 9.524, 12.105], [4.779, 7.23, 7.43], [6.358, 0.833, 6.577], [9.007, 0.241, 11.32], [8.28, 4.0, 5.748], [10.03, 7.358, 6.034], [0.396, 3.266, 5.649], [7.738, 0.859, 7.476], [9.891, 1.531, 11.9], [0.888, 8.255, 5.908], [6.811, 3.658, 6.339], [9.996, 6.956, 10.644], [2.586, 8.257, 12.034], [4.859, 0.7, 7.293], [0.03, 4.218, 9.18], [0.625, 7.999, 10.187], [5.634, 2.17, 12.971], [3.263, 0.778, 7.728], [5.828, 3.43, 9.24], [3.458, 4.894, 10.844], [3.914, 7.117, 8.774], [10.159, 9.804, 7.611], [5.24, 1.928, 14.538], [6.037, 6.415, 6.788], [4.265, 3.652, 8.755], [1.373, 0.16, 13.401], [6.056, 2.139, 10.235], [1.581, 3.727, 9.15], [4.972, 5.582, 10.956], [0.844, 1.93, 6.454], [7.196, 6.24, 7.947], [6.655, 10.052, 5.596], [10.175, 5.834, 5.467], [2.26, 2.182, 11.432], [0.024, 5.597, 9.952], [2.39, 1.992, 7.017], [1.676, 10.254, 10.548], [2.86, 0.853, 10.772], [7.415, 8.677, 5.99], [9.942, 6.652, 12.193], [9.532, 3.233, 9.994], [3.419, 1.079, 9.288], [9.21, 0.554, 8.123], [8.287, 7.394, 8.365], [10.496, 9.709, 13.553], [6.299, 2.237, 5.733], [8.869, 8.301, 5.346], [2.021, 8.668, 10.545], [10.222, 1.77, 7.654], [7.823, 3.136, 12.009], [7.474, 0.553, 11.794], [6.672, 1.988, 11.742], [7.6, 8.695, 7.633], [9.052, 0.286, 9.715], [2.43, 9.941, 7.257], [9.369, 3.087, 11.582], [6.639, 8.252, 16.446], [4.925, 4.742, 17.925], [3.756, 6.874, 17.413], [6.239, 9.027, 23.643], [8.36, 6.886, 19.65], [5.388, 8.008, 19.405], [2.741, 9.03, 23.644], [9.493, 10.491, 14.526], [10.021, 7.981, 19.528], [0.942, 7.637, 15.993], [7.536, 2.953, 18.546], [4.486, 6.624, 21.64], [2.225, 4.004, 16.715], [4.289, 9.781, 17.453], [4.484, 2.626, 23.216], [9.738, 6.588, 23.601], [0.988, 9.349, 21.831], [2.738, 3.775, 23.654], [7.625, 7.12, 14.129], [6.235, 1.334, 23.587], [4.432, 3.22, 15.264], [2.738, 10.464, 22.111], [0.98, 1.379, 21.631], [6.24, 10.465, 22.114], [4.484, 1.374, 21.631], [5.153, 6.289, 15.246], [9.739, 10.468, 22.117], [9.739, 9.032, 23.649], [9.66, 5.447, 19.988], [4.489, 9.347, 21.825], [7.988, 1.378, 21.635], [4.49, 7.88, 23.221], [0.945, 9.505, 19.379], [8.012, 1.134, 19.441], [0.985, 2.626, 23.221], [4.558, 9.741, 19.41], [6.233, 3.775, 23.644], [1.046, 6.345, 19.503], [8.219, 6.45, 15.842], [8.037, 2.607, 16.533], [7.991, 7.881, 23.222], [6.346, 5.484, 19.947], [6.236, 5.215, 22.12], [2.736, 5.216, 22.127], [3.809, 5.148, 16.195], [1.134, 9.273, 17.408], [0.988, 7.883, 23.226], [9.736, 1.336, 23.592], [7.347, 4.445, 16.266], [2.71, 10.418, 19.935], [2.223, 7.929, 19.526], [9.738, 5.218, 22.128], [7.991, 6.627, 21.639], [4.731, 8.143, 16.101], [9.714, 0.158, 19.921], [6.312, 0.169, 19.872], [7.989, 4.101, 21.834], [7.992, 9.349, 21.829], [2.732, 5.324, 19.961], [2.738, 6.588, 23.597], [7.803, 6.212, 17.92], [2.734, 1.333, 23.582], [0.987, 4.102, 21.839], [6.241, 6.585, 23.592], [3.342, 9.632, 13.342], [0.696, 6.117, 17.548], [4.483, 4.098, 21.829], [7.986, 2.629, 23.221], [9.735, 3.778, 23.653], [4.449, 6.242, 19.338], [8.232, 0.691, 17.511], [0.984, 6.629, 21.643], [2.627, 2.487, 15.591], [6.644, 1.564, 15.343], [8.061, 9.754, 15.865], [10.078, 5.682, 15.225], [1.142, 2.072, 12.838], [5.906, 7.001, 13.647], [5.268, 5.875, 12.471], [1.619, 3.124, 14.234], [9.391, 8.023, 16.34], [0.494, 8.276, 14.137], [2.179, 1.381, 16.901], [4.994, 8.605, 14.014], [2.221, 6.192, 15.169], [2.614, 10.227, 16.664], [6.11, 4.642, 10.278], [4.049, 0.801, 14.621], [0.834, 5.632, 13.356], [6.745, 4.644, 18.197], [0.492, 4.543, 16.467], [9.875, 3.127, 16.552]]}, "structure_after_r2SCAN": {"cell_angstrom": [10.5, 10.5, 29.0], "elements": "Si O O Si O O Si O O O O O O O O O O O Si Si O Si O O O O Si Si O O Si O O Si Si O Si O Si Si O O O O Si Si O O O O O O O Si Si O O O Si Si Si O O Si O O O Si O O O Si O O O O Hf O O O O Hf O O O O Hf O O O O O O Hf O Hf O O Hf O O O O Hf Hf Hf Hf Hf O Hf Hf Hf Hf O Hf Hf Hf O Hf O O O O Hf O Hf O O O O O O O O O O Hf O O Hf O Hf O O Ga O Y O Ga Ga O O O O O O O Ga O O Y Ga Ga O", "tags": "00100110100011011001000010011011101100100111100001101101110010010111010111121121111211222212122221221222112121112122112211122111221212221122211211111111111111111111", "positions_angstrom": [[9.808, 4.388, 6.142], [6.827, 3.411, 7.936], [10.453, 3.845, 12.476], [0.954, 9.727, 6.589], [6.502, 7.398, 5.593], [4.938, 6.889, 10.011], [2.987, 4.488, 9.307], [2.878, 5.903, 8.498], [8.566, 7.448, 9.945], [0.759, 0.532, 5.604], [5.803, 4.938, 6.145], [9.678, 7.114, 7.597], [2.715, 8.908, 15.419], [3.9, 0.204, 11.801], [9.866, 4.404, 7.757], [3.054, 8.375, 9.32], [9.676, 9.542, 12.116], [4.779, 7.23, 7.43], [6.358, 0.833, 6.577], [8.986, 0.263, 11.325], [8.28, 4.0, 5.748], [10.03, 7.358, 6.034], [0.396, 3.266, 5.649], [7.738, 0.859, 7.476], [9.87, 1.551, 11.91], [0.888, 8.255, 5.908], [6.811, 3.658, 6.339], [9.975, 6.964, 10.646], [2.564, 8.273, 12.034], [4.859, 0.7, 7.293], [0.026, 4.229, 9.182], [0.609, 8.003, 10.198], [5.617, 2.214, 12.976], [3.263, 0.778, 7.728], [5.828, 3.44, 9.237], [3.458, 4.892, 10.836], [3.914, 7.117, 8.774], [10.159, 9.804, 7.611], [5.212, 1.952, 14.537], [6.037, 6.415, 6.788], [4.265, 3.652, 8.755], [1.335, 0.154, 13.416], [6.047, 2.157, 10.244], [1.574, 3.735, 9.149], [4.965, 5.582, 10.954], [0.844, 1.93, 6.454], [7.196, 6.24, 7.947], [6.655, 10.052, 5.596], [10.175, 5.834, 5.467], [2.216, 2.193, 11.419], [0.017, 5.604, 9.968], [2.39, 1.992, 7.017], [1.662, 10.257, 10.54], [2.83, 0.868, 10.766], [7.415, 8.677, 5.99], [9.892, 6.675, 12.194], [9.532, 3.245, 10.002], [3.41, 1.087, 9.289], [9.21, 0.554, 8.123], [8.287, 7.394, 8.365], [10.457, 9.706, 13.568], [6.299, 2.237, 5.733], [8.869, 8.301, 5.346], [2.009, 8.674, 10.537], [10.222, 1.77, 7.654], [7.812, 3.164, 12.015], [7.457, 0.581, 11.807], [6.66, 2.019, 11.75], [7.6, 8.695, 7.633], [9.041, 0.298, 9.721], [2.43, 9.941, 7.257], [9.358, 3.112, 11.587], [6.563, 8.278, 16.476], [4.85, 4.743, 17.957], [3.693, 6.877, 17.434], [6.136, 9.047, 23.673], [8.264, 6.883, 19.682], [5.264, 8.025, 19.456], [2.637, 9.05, 23.675], [9.45, 10.463, 14.556], [9.912, 7.988, 19.54], [0.878, 7.641, 16.019], [7.483, 2.98, 18.592], [4.382, 6.644, 21.671], [2.18, 3.991, 16.725], [4.202, 9.78, 17.495], [4.38, 2.647, 23.247], [9.634, 6.608, 23.632], [0.884, 9.369, 21.862], [2.634, 3.795, 23.685], [7.56, 7.098, 14.169], [6.131, 1.354, 23.618], [4.402, 3.234, 15.274], [2.634, 10.484, 22.142], [0.876, 1.399, 21.662], [6.136, 10.485, 22.145], [4.38, 1.394, 21.661], [5.064, 6.3, 15.25], [9.635, 10.488, 22.148], [9.636, 9.052, 23.68], [9.563, 5.452, 20.023], [4.385, 9.367, 21.856], [7.884, 1.398, 21.666], [4.386, 7.901, 23.252], [0.841, 9.508, 19.408], [7.917, 1.164, 19.471], [0.881, 2.646, 23.252], [4.466, 9.767, 19.447], [6.129, 3.795, 23.675], [0.944, 6.34, 19.524], [8.167, 6.424, 15.861], [7.987, 2.614, 16.565], [7.887, 7.901, 23.252], [6.26, 5.504, 19.976], [6.132, 5.235, 22.151], [2.633, 5.236, 22.157], [3.752, 5.144, 16.213], [1.063, 9.26, 17.442], [0.885, 7.903, 23.257], [9.632, 1.356, 23.622], [7.273, 4.443, 16.306], [2.605, 10.418, 19.974], [2.11, 7.928, 19.558], [9.634, 5.238, 22.158], [7.887, 6.647, 21.67], [4.662, 8.151, 16.114], [9.614, 0.173, 19.959], [6.225, 0.181, 19.903], [7.885, 4.121, 21.865], [7.888, 9.37, 21.86], [2.634, 5.337, 19.993], [2.634, 6.608, 23.628], [7.715, 6.232, 17.945], [2.63, 1.353, 23.613], [0.883, 4.122, 21.87], [6.137, 6.605, 23.622], [3.306, 9.65, 13.34], [0.634, 6.1, 17.568], [4.379, 4.118, 21.86], [7.882, 2.649, 23.252], [9.631, 3.798, 23.684], [4.351, 6.25, 19.352], [8.135, 0.707, 17.549], [0.88, 6.649, 21.674], [2.601, 2.476, 15.596], [6.608, 1.588, 15.349], [8.015, 9.753, 15.905], [10.008, 5.666, 15.242], [1.122, 2.076, 12.838], [5.846, 7.004, 13.668], [5.261, 5.868, 12.472], [1.599, 3.111, 14.24], [9.328, 8.008, 16.362], [0.452, 8.269, 14.155], [2.086, 1.367, 16.875], [4.941, 8.61, 14.029], [2.148, 6.189, 15.202], [2.536, 10.213, 16.7], [6.11, 4.658, 10.269], [4.033, 0.815, 14.612], [0.779, 5.673, 13.364], [6.672, 4.656, 18.217], [0.457, 4.533, 16.46], [9.82, 3.128, 16.544]]}, "run_times": ["melt and quench of 2 cells with the learned potential PET-MAD, 64 runs (164 atoms): 2,656 to 9,174 s each on 4 vCPUs (AMD EPYC, Intel Xeon).", "r²SCAN relaxation, 128 runs (164 atoms): 116 to 869 s each on 16 vCPUs (AMD EPYC, Intel Xeon).", "HSE06 single point, 4 runs (164 atoms): 796 to 1,583 s each on 16 vCPUs (Intel Xeon)."]}